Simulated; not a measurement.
{"material": "amorphous Hf₆₂Zr₃₈ oxide", "nominal_atomic_percent": {"Hf": 20.67, "O": 66.67, "Zr": 12.67}, "how_its_cells_were_made": "The learned potential PET-MAD-S 1.6 cooled 6 melts of about 102 atoms (starting temperature 4300 to 4500 K) at 95 to 290 K/ps, with its pressure corrected to DFT's, to 45% of their starting temperature, and then to 300 K in a few ps. VASP, in r²SCAN+rVV10 without spin, then relaxed each glass's atoms and volume at 0 K. Springs kept the hot anions from pairing. So fast a quench leaves more disorder than a real glass has, and the composition may really crystallise or unmix.", "cell": "Number 5 of 6. One cell's values scatter about the glass's.", "atoms_in_the_cell": {"Hf": 21, "O": 66, "Zr": 12}, "structure": {"method": "A learned potential's quench, last relaxed in r²SCAN+rVV10 by our DFT code.", "cubic_cell_side_angstrom": 10.644, "positions_angstrom": {"Hf": [[0.65, 9.99, 1.12], [3.73, 3.76, 2.79], [0.37, 2.12, 2.23], [8.72, 0.28, 3.8], [1.16, 5.94, 4.05], [4.78, 6.85, 7.98], [3.83, 8.82, 4.98], [9.19, 6.94, 2.2], [5.86, 6.46, 2.43], [9.62, 4.2, 10.12], [4.94, 4.71, 10.39], [3.81, 1.57, 0.09], [3.66, 8.33, 0.61], [1.95, 4.97, 7.61], [0.44, 7.75, 9.85], [9.07, 9.6, 6.95], [0.96, 1.58, 8.17], [4.6, 4.62, 5.63], [8.94, 3.62, 4.46], [7.02, 2.69, 1.91], [5.8, 9.79, 8.27]], "O": [[1.01, 6.75, 8.22], [8.25, 3.71, 0.74], [1.0, 4.5, 9.32], [3.34, 3.58, 6.96], [10.0, 0.78, 0.62], [4.44, 8.31, 9.36], [9.87, 5.26, 3.37], [7.07, 3.57, 3.76], [4.82, 5.2, 3.72], [10.25, 2.43, 9.39], [8.1, 1.77, 5.27], [8.15, 9.35, 2.58], [4.39, 2.63, 4.64], [0.08, 0.0, 3.04], [5.4, 8.34, 1.76], [0.01, 7.67, 3.41], [8.71, 4.67, 6.2], [2.25, 7.62, 4.61], [2.5, 1.14, 6.78], [10.24, 6.04, 0.41], [4.66, 2.02, 2.01], [8.83, 5.59, 8.69], [9.0, 2.12, 2.76], [2.14, 5.19, 2.46], [5.75, 4.35, 1.57], [5.88, 3.21, 6.67], [6.23, 5.68, 9.11], [5.38, 0.57, 6.74], [5.03, 2.91, 9.52], [9.35, 8.12, 8.67], [4.61, 0.43, 9.19], [2.42, 9.23, 2.12], [7.49, 6.68, 0.98], [0.19, 2.78, 4.31], [0.83, 3.16, 6.94], [0.69, 5.57, 5.98], [9.94, 10.51, 5.39], [3.29, 3.68, 0.68], [4.77, 8.6, 6.71], [0.38, 3.65, 1.05], [2.3, 2.2, 3.22], [6.72, 7.91, 7.95], [4.82, 10.38, 4.06], [0.21, 8.47, 6.44], [6.06, 5.91, 6.41], [2.0, 1.04, 1.13], [8.63, 7.6, 6.1], [7.95, 2.96, 8.81], [6.96, 9.17, 10.25], [4.39, 10.41, 1.0], [2.57, 1.99, 9.21], [9.98, 8.47, 0.83], [5.15, 7.62, 4.15], [10.15, 0.17, 8.22], [6.81, 0.88, 3.09], [2.01, 7.1, 0.31], [3.5, 6.1, 6.62], [7.4, 9.74, 5.42], [7.14, 1.12, 0.46], [2.37, 10.31, 4.61], [2.61, 4.42, 4.7], [1.51, 9.41, 10.04], [7.56, 6.83, 3.6], [3.5, 5.49, 9.12], [7.65, 10.62, 8.17], [4.34, 6.34, 0.93]], "Zr": [[1.81, 5.09, 0.43], [6.58, 9.99, 1.48], [6.1, 1.44, 5.03], [3.35, 0.37, 2.81], [0.71, 9.17, 4.62], [4.26, 1.94, 7.76], [7.69, 7.37, 9.67], [9.94, 6.53, 7.06], [8.66, 1.14, 9.62], [6.82, 7.75, 5.35], [2.02, 2.54, 5.32], [7.32, 4.36, 7.62]]}}, "density": {"method": "The volume that VASP's r²SCAN+rVV10 gave after the learned potential's quench.", "known_error": "It was 4% from the measured density (root mean square) in 45 oxide glasses and dense films.", "g_per_cm3": 8.12}, "thermal_conductivity": {"method": "Calculated by the harmonic theory of Allen and Feldman, in r²SCAN+rVV10 without spin, by our plane-wave PAW DFT code. That relaxed the cell's atoms again at its volume, to 0.003 eV/Å, and found its force constants by perturbation theory, at 500 eV and Γ. They were interpolated to 4×4×4 wavevectors, with the long-ranged forces of the Born charges. A mode's diffusivity sums its couplings to the others by the heat flux, and we gave that sum's delta function a Gaussian's standard deviation of 1.2 meV, which is four spacings of the lower half of the modes. The modes have Bose–Einstein statistics, and the structure is frozen at every temperature. Anharmonicity, the long free paths of sound waves, any electrons' heat and a film's interfaces are left out.", "known_error": "It usually reads low, and it failed its check on films. For about 55 bulk oxide glasses at room temperature, it gave a median 0.8 of the measured value, and 0.65 to 1.1 for eight in ten. About a quarter of those were measured as diffusivities, which we multiplied by our own heat capacities. For 19 oxide and nitride films the median was 0.8 too, but that range was 0.5 to 1.6, and it predicted the changes between one laboratory's films no better than assuming none. In–Zn and In–Ga–Zn oxides read 0.45 to 0.75, and no oxide of Hf or Zr could be checked. Other temperatures are nearly unchecked, and the cold values can be much lower still, as Si₃N₄'s was at 100 K.", "at_300_k_w_per_m_k": 0.92, "along_x_y_and_z_at_300_k_w_per_m_k": [0.9, 0.884, 0.978], "by_temperature_w_per_m_k": {"100 K": 0.432, "150 K": 0.613, "200 K": 0.75, "250 K": 0.849, "300 K": 0.92, "400 K": 1.01, "500 K": 1.06, "600 K": 1.09}}, "dielectric_response": {"method": "Perturbation theory in r²SCAN+rVV10 by our DFT code, on a shifted 2×2×2 mesh, with the ions' part from the harmonic modes at Γ. One soft mode can dominate that part in a cell.", "known_error": "These weren't themselves checked against measurements. In 356 oxide cells both constants were a median 2% above those of a method in VASP, whose static constant erred by about 25% against measured oxides. That one was 1.6 to 1.8 times too high for five of nine films with much La or Zr, and only 0.4 to 0.6 of the four highest measured constants, those of Nb₂O₅, SrTa₂O₆, LaLuO₃ and a bismuth borate.", "electronic_dielectric_constant": 4.57, "static_dielectric_constant": 23.1, "mean_born_charges_e": {"Hf": 5.03, "O": -2.54, "Zr": 5.15}}, "notes_on_the_results": {"remarks": ["1 of the 6 melts showed Bragg peaks at first, and ended amorphous only when cooled again, faster."]}, "run_times": ["r²SCAN+rVV10 relaxation, perturbation theory with a field and Allen–Feldman sums in our DFT code (99 atoms): 838 s on 16 vCPUs (AMD EPYC)."]}